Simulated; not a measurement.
{"formula": "CuMnO2", "space_group": "C2/m", "property": "the band gap in the modified Becke–Johnson potential, a semilocal stand-in for a hybrid", "method": {"name": "the mBJ potential, starting from the crystal as relaxed in r²SCAN+U (U = 1.7 eV on Mn)", "program": "VASP 6.6.1", "run_in": "mBJ", "in_general": "Tran and Blaha's potential (2009) is made for gaps. It is self-consistent on the ground state's structure and magnetic order, without spin–orbit coupling. In our tests against measured gaps, it erred by 0.2 eV without bias for 29 common s–p semiconductors, where r²SCAN was 0.55 too low. mBJ averaged 0.7 too low for wide-gap insulators, 0.4 for empty d shells and 1.3 for copper(I). Open d shells can be far off. VASP gives the potential and its levels, and our own scripts find the band edges.", "caveats": ["The authors of mBJ fitted its two parameters to the measured band gaps of 23 solids, and this crystal may have been among them."]}, "values": {"band_gap_in_mBJ_in_eV": 1.01, "excess_of_the_least_direct_gap_over_the_band_gap_in_mBJ_in_eV": 0.35}, "structure": {"cell": {"a": 5.617, "b": 2.895, "c": 5.87, "beta": 103.99}, "sites": [["Cu", "2a", 0, 0, 0], ["Mn", "2d", 0, 0.5, 0.5], ["O", "4i", 0.0937, 0, 0.3197]], "relaxed_in": "r²SCAN+U (U = 1.7 eV on Mn)", "starting_structure": "a calculated one from the Materials Project"}, "notes_on_the_results": {"notes": ["Band gap in mBJ, by VASP, on the structure and in the magnetic order that r²SCAN+U gave: 1.01 eV, indirect. The least direct gap is 1.36 eV. That is in the zone of the magnetic cell, which is twice as large as the crystal's primitive cell and folds its bands. It has no U, but was started by a run in r²SCAN with one, in the ground state's filling of the d orbitals, and kept that filling.", "The potential's strength c, which follows from the cell's mean of |∇ρ|/ρ, is 1.38. Becke and Johnson's own potential has c = 1.", "Band gap in r²SCAN+U itself, by our DFT code in the ground state: 0.75 eV, indirect.", "Moments within atomic spheres in mBJ: Mn 3.29 μB (r²SCAN+U has 3.39)."]}, "run_times": {"this_calculation": ["VASP, mBJ ground state and band-edge search, including its r²SCAN+U start (8 atoms, 216 k-points, spin-polarised): 8.5 min on 16 vCPUs (Intel Xeon)."]}}